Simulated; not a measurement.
{"material": "amorphous SiO₂/largely crystalline HfO₂ with an oxide layer of Li, at 3.6×10¹⁴ cations/cm²", "family": "thinner and thicker dipole layers between amorphous silica and largely crystalline hafnia", "design": {"dopant": "Li", "codopant": null, "share": 50, "cations": 4}, "added_cations_1e14_per_cm2": {"Li": 3.63}, "method": "Learned potentials made this structure. NEP89 quenched the two films, and PET-MAD relaxed them, and then, with every mass set to 25 u, melted the middle of the stack at 5000 K, held it at 3200 K for 4.5 ps, cooled it to 1400 K in 9 ps and then to 100 K, and relaxed it. r²SCAN at 500 eV (PAW, Γ point, dipole correction) then relaxed it for up to 12 steps, towards 0.12 eV/Å. Atoms tagged 0 stayed where the potentials put them, and those tagged 2 moved as one body. The undoped stacks' and crystalline oxides' values were calculated beforehand in the DFT code, with the same PAW files. A threshold shift is the vacuum step of a blank, which is the same stack with a layer of HfO₂, less this stack's. The blank's layer has as many cations as this one. What HSE06 adds to the blank is taken from a blank with eight. No cell was tested for whether bonds still join the silica to the hafnia.", "check_against_measurements": "At this dose the method failed its check. With La, Al and Y, mean shifts from the blank were 0.165 V off, where predicting no shift gives 0.166, though the three came out in the measured order. From the stack with no layer, which wasn't the check's zero, they were 0.05 V off. The measured values were interpolated or scaled from other doses, and the other elements and quantities are unchecked at this one. No measured shift was compared for Li.", "limits": "There is no silicon channel, gate metal or fixed charge, and the layer was put at the interface by hand. The potentials have no explicit long-range electrostatics. PET-MAD's energies favour large dipoles more than r²SCAN's do, so it probably exaggerates differences between layers. The slab's free faces can set its gap. The melt's height is fixed by an assumed volume for each oxide, which the added thickness mostly repeats.", "note": "This is one small glass. Its step scatters from glass to glass by 0.6 to 1.2 V, depending on the layer, so only the mean of many is a prediction. A state's shares are as the DFT code divides it among the atoms, and another division would give other shares.", "zero_of_the_shifts": "The blank only adds HfO₂ to HfO₂, which should shift nothing, yet its vacuum step lies 0.21 ± 0.05 V from that of the stack with no layer, for an unknown cause. So the zero of these shifts is unsure by about that much, and those from the blank were mostly more negative than the measured ones.", "threshold_shift_of_all_cells_V": {"mean": -0.721, "standard_error": 0.085, "cells": 127, "mean_from_the_stack_with_no_layer": -0.509}, "r2SCAN": {"vacuum_step_hafnia_less_silica_eV": -1.008, "slab_gap_eV": 4.14, "highest_filled_state_shares": {"O": 0.94, "Si": 0.0, "Hf": 0.06, "Li": 0.0}, "lowest_empty_state_shares": {"O": 0.39, "Si": 0.0, "Hf": 0.61, "Li": 0.0}, "threshold_shift_V": -0.363, "largest_force_left_eV_per_angstrom": 0.093, "dopants": {"Li": {"effective_coordination_number": 3.15, "oxygen_bond_angstrom": 1.986, "share_of_its_oxygens_on_Si": 0.46, "share_of_its_oxygens_on_Hf": 0.77}}, "Si_O_Si_bridges": 44, "oxygens_on_one_Si": 11, "O_O_bonds": 0}, "structure_from_the_learned_potentials": {"cell_angstrom": [10.5, 10.5, 27.0], "elements": "O O O O O O O O O Si O O Si Si O Si Si Si O O O O O O O Si O O O O O Si O O O O O O O O O O Si Si Si O Si O O O Si O O O Si Si O O Si Si Si O Si O Si Si O O Si O Si Si O Hf O O O O O O O Hf Hf O O O Hf Hf O Hf O O O Hf Hf O Hf O O O Hf O O O O O O Hf O O O O Hf O O Hf O Hf Hf O O O O Hf O Hf O O O O O Hf O Hf Hf O Hf Hf O Hf O Hf O O Li Li Li O O Li", "tags": "100100010010101110101101110110001101111000110010000000101110111110110000222121121221112121122211111112121211212221111122122112111222221221222122111111", "positions_angstrom": [[4.024, 0.432, 9.864], [7.977, 2.748, 7.039], [0.426, 9.484, 7.621], [4.389, 6.683, 12.977], [2.584, 2.646, 5.911], [4.185, 0.449, 6.372], [9.515, 9.741, 5.434], [1.736, 5.703, 10.121], [2.039, 4.202, 7.938], [7.746, 1.691, 8.234], [0.621, 0.216, 11.138], [6.371, 1.012, 7.777], [3.231, 1.731, 9.311], [0.568, 9.525, 5.995], [7.042, 3.663, 12.838], [5.078, 4.345, 9.423], [0.587, 3.792, 13.226], [9.56, 9.828, 8.409], [6.551, 10.183, 10.315], [1.297, 8.131, 5.497], [8.401, 6.247, 10.309], [4.332, 2.924, 8.935], [8.597, 4.931, 5.797], [10.159, 9.89, 13.219], [7.538, 2.134, 9.798], [1.624, 1.281, 11.807], [0.085, 3.268, 6.409], [9.721, 3.95, 14.062], [8.576, 8.622, 11.873], [8.351, 9.051, 7.653], [9.152, 0.88, 8.239], [5.559, 10.349, 7.03], [4.366, 3.305, 13.307], [1.72, 5.105, 12.818], [2.138, 6.81, 7.673], [0.033, 6.961, 11.681], [9.582, 9.421, 9.929], [5.909, 1.686, 11.824], [2.338, 2.156, 10.607], [9.245, 4.48, 8.381], [2.243, 1.184, 8.063], [7.773, 6.522, 7.748], [8.878, 7.062, 11.673], [4.054, 8.239, 12.533], [9.147, 3.828, 6.873], [1.614, 5.299, 5.614], [5.604, 3.236, 12.251], [8.038, 7.598, 5.412], [1.598, 0.23, 5.662], [6.657, 4.666, 9.008], [1.607, 3.85, 6.419], [4.051, 5.562, 8.931], [10.165, 6.702, 6.777], [6.602, 9.758, 5.89], [7.118, 1.037, 10.962], [1.216, 6.734, 6.338], [2.548, 0.689, 12.989], [8.244, 6.34, 12.966], [5.069, 9.713, 9.856], [2.69, 1.112, 6.494], [5.113, 7.07, 14.525], [10.362, 4.338, 11.618], [9.64, 9.92, 11.547], [4.61, 8.663, 11.06], [0.844, 5.602, 11.444], [8.066, 5.465, 8.929], [5.136, 4.193, 11.034], [0.604, 2.291, 12.585], [8.619, 6.443, 6.376], [5.19, 9.317, 8.262], [2.451, 5.576, 8.686], [8.099, 9.102, 6.041], [5.548, 3.973, 19.771], [4.079, 7.473, 21.158], [2.783, 2.226, 21.533], [4.049, 3.906, 16.001], [5.225, 9.223, 21.584], [4.396, 5.769, 17.978], [1.674, 3.487, 14.606], [8.078, 3.974, 19.581], [3.8, 6.508, 15.454], [6.665, 5.723, 20.062], [1.414, 2.226, 20.058], [7.285, 0.026, 15.613], [4.34, 0.766, 16.122], [1.201, 8.207, 15.372], [1.415, 9.225, 20.056], [0.429, 2.393, 16.315], [10.476, 2.223, 21.585], [0.212, 7.781, 16.961], [2.532, 8.549, 12.807], [2.784, 9.228, 21.531], [2.782, 5.729, 21.532], [4.078, 0.473, 21.161], [8.443, 3.717, 17.59], [7.282, 4.055, 15.939], [5.574, 5.101, 16.503], [9.634, 2.06, 17.961], [1.887, 2.117, 17.769], [7.062, 5.667, 17.936], [7.681, 7.608, 17.422], [2.828, 7.475, 19.574], [1.538, 9.154, 17.936], [5.223, 5.722, 21.584], [9.56, 1.114, 15.717], [8.033, 5.726, 21.538], [7.073, 2.151, 17.907], [2.764, 0.257, 17.325], [0.298, 3.976, 19.772], [4.008, 9.014, 17.242], [0.299, 7.475, 19.771], [10.477, 9.225, 21.584], [9.329, 7.474, 21.164], [8.534, 0.751, 11.722], [9.216, 9.083, 17.532], [3.327, 4.648, 14.289], [5.906, 5.603, 14.51], [1.411, 9.691, 14.03], [4.077, 3.972, 21.162], [8.079, 0.475, 19.579], [10.123, 4.147, 16.683], [8.035, 2.227, 21.539], [8.08, 7.474, 19.58], [7.947, 4.797, 14.112], [1.43, 6.287, 17.712], [6.666, 2.225, 20.064], [4.983, 8.707, 14.002], [6.668, 9.391, 17.857], [1.726, 0.528, 15.615], [2.828, 0.475, 19.575], [5.55, 0.475, 19.772], [9.331, 0.473, 21.162], [0.3, 0.475, 19.768], [1.414, 5.726, 20.058], [3.206, 7.206, 17.521], [5.225, 2.224, 21.588], [6.666, 9.224, 20.061], [8.356, 0.53, 17.339], [5.552, 7.474, 19.771], [9.328, 3.974, 21.165], [8.034, 9.227, 21.537], [5.575, 9.734, 16.044], [2.826, 3.975, 19.577], [10.476, 5.725, 21.586], [9.533, 2.607, 11.319], [3.128, 3.728, 17.746], [3.355, 1.564, 14.542], [9.065, 6.795, 16.325], [6.085, 7.554, 15.942], [8.74, 0.245, 14.303]]}, "structure_after_r2SCAN": {"cell_angstrom": [10.5, 10.5, 27.0], "elements": "O O O O O O O O O Si O O Si Si O Si Si Si O O O O O O O Si O O O O O Si O O O O O O O O O O Si Si Si O Si O O O Si O O O Si Si O O Si Si Si O Si O Si Si O O Si O Si Si O Hf O O O O O O O Hf Hf O O O Hf Hf O Hf O O O Hf Hf O Hf O O O Hf O O O O O O Hf O O O O Hf O O Hf O Hf Hf O O O O Hf O Hf O O O O O Hf O Hf Hf O Hf Hf O Hf O Hf O O Li Li Li O O Li", "tags": "100100010010101110101101110110001101111000110010000000101110111110110000222121121221112121122211111112121211212221111122122112111222221221222122111111", "positions_angstrom": [[4.047, 0.468, 9.853], [7.977, 2.748, 7.039], [0.426, 9.484, 7.621], [4.379, 6.639, 12.814], [2.584, 2.646, 5.911], [4.185, 0.449, 6.372], [9.515, 9.741, 5.434], [1.724, 5.788, 10.094], [2.039, 4.202, 7.938], [7.746, 1.691, 8.234], [0.562, 0.28, 11.022], [6.371, 1.012, 7.777], [3.25, 1.751, 9.278], [0.568, 9.525, 5.995], [7.076, 3.655, 12.679], [5.076, 4.341, 9.385], [0.601, 3.824, 13.108], [9.56, 9.828, 8.409], [6.565, 10.184, 10.285], [1.297, 8.131, 5.497], [8.39, 6.269, 10.288], [4.348, 2.926, 8.865], [8.597, 4.931, 5.797], [10.182, 9.848, 13.114], [7.538, 2.146, 9.792], [1.594, 1.308, 11.696], [0.085, 3.268, 6.409], [9.734, 3.99, 13.931], [8.493, 8.67, 11.826], [8.351, 9.051, 7.653], [9.152, 0.88, 8.239], [5.559, 10.349, 7.03], [4.38, 3.277, 13.242], [1.692, 5.174, 12.742], [2.138, 6.81, 7.673], [-0.02, 7.017, 11.663], [9.593, 9.361, 9.907], [5.888, 1.65, 11.799], [2.338, 2.209, 10.541], [9.245, 4.48, 8.381], [2.243, 1.184, 8.063], [7.773, 6.522, 7.748], [8.826, 7.118, 11.639], [4.032, 8.195, 12.383], [9.147, 3.828, 6.873], [1.614, 5.299, 5.614], [5.61, 3.213, 12.187], [8.038, 7.598, 5.412], [1.598, 0.23, 5.662], [6.657, 4.666, 9.008], [1.607, 3.85, 6.419], [4.051, 5.562, 8.931], [10.165, 6.702, 6.777], [6.602, 9.758, 5.89], [7.114, 1.036, 10.944], [1.216, 6.734, 6.338], [2.539, 0.674, 12.835], [8.174, 6.403, 12.919], [5.076, 9.736, 9.828], [2.69, 1.112, 6.494], [5.133, 7.062, 14.349], [10.367, 4.377, 11.508], [9.618, 9.927, 11.491], [4.608, 8.622, 10.932], [0.807, 5.676, 11.39], [8.066, 5.465, 8.929], [5.098, 4.163, 10.988], [0.591, 2.32, 12.481], [8.619, 6.443, 6.376], [5.19, 9.317, 8.262], [2.451, 5.576, 8.686], [8.099, 9.102, 6.041], [5.565, 4.018, 19.513], [4.096, 7.519, 20.901], [2.8, 2.272, 21.276], [3.993, 3.945, 15.855], [5.242, 9.268, 21.326], [4.426, 5.873, 17.769], [1.697, 3.491, 14.444], [8.095, 4.02, 19.323], [3.803, 6.542, 15.265], [6.682, 5.768, 19.804], [1.431, 2.272, 19.801], [7.248, 0.086, 15.335], [4.316, 0.793, 15.844], [1.293, 8.163, 15.215], [1.433, 9.27, 19.798], [0.424, 2.401, 16.081], [10.494, 2.268, 21.327], [0.217, 7.772, 16.76], [2.509, 8.511, 12.628], [2.801, 9.273, 21.273], [2.799, 5.775, 21.274], [4.096, 0.519, 20.903], [8.474, 3.734, 17.364], [7.279, 4.04, 15.745], [5.564, 5.07, 16.353], [9.641, 2.06, 17.714], [1.89, 2.154, 17.532], [7.09, 5.706, 17.692], [7.689, 7.646, 17.158], [2.846, 7.52, 19.316], [1.559, 9.174, 17.689], [5.24, 5.768, 21.326], [9.506, 1.191, 15.451], [8.05, 5.772, 21.28], [7.073, 2.182, 17.656], [2.775, 0.298, 17.096], [0.315, 4.021, 19.514], [4.028, 9.066, 17.012], [0.316, 7.521, 19.513], [10.494, 9.27, 21.326], [9.346, 7.52, 20.906], [8.525, 0.758, 11.708], [9.225, 9.113, 17.247], [3.338, 4.694, 14.134], [5.876, 5.565, 14.357], [1.44, 9.667, 13.88], [4.094, 4.018, 20.904], [8.096, 0.52, 19.322], [10.157, 4.175, 16.488], [8.052, 2.272, 21.281], [8.097, 7.519, 19.322], [7.948, 4.792, 13.975], [1.446, 6.29, 17.51], [6.683, 2.271, 19.806], [4.956, 8.694, 13.793], [6.683, 9.442, 17.582], [1.672, 0.521, 15.433], [2.845, 0.521, 19.317], [5.568, 0.521, 19.514], [9.348, 0.519, 20.905], [0.317, 0.52, 19.51], [1.431, 5.772, 19.8], [3.199, 7.27, 17.268], [5.242, 2.269, 21.331], [6.684, 9.27, 19.803], [8.335, 0.561, 17.073], [5.57, 7.519, 19.513], [9.346, 4.02, 20.908], [8.051, 9.273, 21.279], [5.564, 9.77, 15.774], [2.843, 4.021, 19.319], [10.493, 5.771, 21.328], [9.526, 2.641, 11.217], [2.994, 3.797, 17.488], [3.406, 1.646, 14.304], [9.079, 6.805, 16.086], [6.116, 7.59, 15.683], [8.68, 0.315, 14.049]]}, "run_times": ["melt and quench of 2 cells with the learned potential PET-MAD, 64 runs (150 atoms): 2,123 to 4,184 s each on 4 vCPUs (AMD EPYC, Intel Xeon).", "r²SCAN relaxation, 127 runs (150 atoms): 63 to 584 s each on 16 vCPUs (AMD EPYC, Intel Xeon).", "HSE06 single point, 4 runs (150 atoms): 293 to 664 s each on 16 vCPUs (AMD EPYC)."]}